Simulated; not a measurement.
{"formula": "SrTiF6", "space_group": "Fm-3m", "property": "refractive index and optical absorption", "method": {"name": "r²SCAN by independent particles, moved to HSE06's gap, without excitons, local fields, phonons or spin–orbit coupling", "program": "dft", "known_error": "In our tests on 54 crystals with direct gaps over 1.2 eV, it missed the refractive index measured below the gap by 3% on average, while Abbe numbers were about a quarter too high, and absorption near the edge was often only half the measured."}, "notes": ["The onsets share the error of HSE06's gap. We have no test on such crystals, and in our tests on other compounds of early transition metals HSE06 was usually wider than the measured gap, mostly an edge of absorption, by 0.4 to 1.0 eV.", "The remaining notes are on the crystal's structure and ground state.", "The gap of a halide in r²SCAN is typically 25 to 35% too narrow, by our tests."], "values": {"refractive_index_at_long_wavelengths": 1.41, "electronic_permittivity": 1.99, "refractive_index_at_589_nm": 1.42, "abbe_number": 53, "onset_of_direct_absorption_at_1_per_μm_eV": 7.3, "onset_above_band_gap_eV": 0.14, "onset_of_direct_absorption_at_10_per_μm_eV": 7.68, "direct_absorption_at_589_nm_per_μm": 0, "efficiency_of_an_ideal_solar_cell_0.5_μm_thick_by_direct_absorption_percent": 0.0}, "structure": {"cell": {"a": 8.571}, "sites": [["Sr", "4a", 0, 0, 0], ["Ti", "4b", 0.5, 0.5, 0.5], ["F", "24e", 0.2817, 0, 0]], "relaxed_in": "r²SCAN", "starting_structure": "a calculated one, made by putting other elements into a structure from the Materials Project or the Crystallography Open Database and relaxing it with the learned potential PET-OMat"}, "ground_state": {"method": "r²SCAN", "program": "dft", "energy_above_hull_meV_per_atom": 14, "magnetic_order": "none"}, "notes_on_the_results": {"notes": ["Every transition is moved up by 1.67 eV, which makes the least direct gap 7.16 eV, as in HSE06. That is also its band gap.", "The transition across r²SCAN's least direct gap, at Γ, is forbidden or nearly so: its Kane energy 2|p|²/m is under 0.01 eV. The first transition at that point whose mean Kane energy is 1 eV or more lies 0.55 eV higher.", "Up to 14 eV, the mean ε₂, smoothed, has 6 peaks, of which the lowest in energy and the most prominent are 6.6 at 7.9 eV, 0.72 at 8.8 eV, 3.3 at 10.4 eV and 3.8 at 11.3 eV.", "The remaining notes are on the crystal's structure and ground state.", "The crystal lies 14 meV per atom above another structure of this formula, one built by analogy with a form of BaTiF₆, in space group R-3m."]}, "run_times": {"this_property": ["HSE06 single point with band energies (8 atoms, 3×3×3 k-mesh, bands at 3 k-points): 10 s on 16 vCPUs (AMD EPYC).", "r²SCAN single point with independent-particle optics, 2 runs (8 atoms, 5×5×5 k-mesh): 8 s (1 k-point for the optics, 29 empty bands) and 25 s (41 empty bands) on 4 vCPUs (AMD EPYC).", "Together these used 4.9 vCPU-minutes."]}}